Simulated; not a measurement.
{"formula": "CaLaInSn", "space_group": "Pmmm", "property": "Mössbauer parameters", "of": {"nucleus": "119Sn"}, "method": {"name": "r²SCAN", "program": "dft", "known_error": "In our tests its isomer shifts missed 27 measured ones by 0.12 mm/s on average, and its splittings were typically a quarter off, and too large for tin(II)."}, "notes": ["The parameters are for atoms at rest. Velocities are for the γ ray of 23.87 keV. The splitting has the sign of eQVzz, for the excited level's tabulated quadrupole moment Q of −132 mb (Stone, IAEA, INDC(NDS)-0833, 2021).", "The isomer shift is against CaSnO₃ or SnO₂, from the density at the nucleus by a straight line that is fitted to the measured shifts of 27 sites. How well it ranks similar crystals hasn't been tested.", "Spin–orbit coupling is left out, which can move the gradients at and beside In and Sn. In our tests it moved some heavy elements' by next to nothing, and Bi's in Bi₂Se₃ by over half."], "structure": {"cell": {"a": 4.546, "b": 5.067, "c": 5.123}, "sites": [["Ca", "1a", 0, 0, 0], ["La", "1g", 0, 0.5, 0.5], ["In", "1f", 0.5, 0.5, 0], ["Sn", "1d", 0.5, 0, 0.5]], "relaxed_in": "r²SCAN", "starting_structure": "a calculated one from the Alexandria database"}, "values": {"sites": {"Sn": {"isomer_shift_mm_per_s": 2.04, "quadrupole_splitting_mm_per_s": 1.5, "Vzz_1e21_V_per_m2": -17.0, "asymmetry": 0.63, "Vzz_axis": "along a"}}}, "ground_state": {"method": "r²SCAN", "program": "dft", "energy_above_hull_meV_per_atom": 94, "magnetic_order": "none"}, "notes_on_the_results": {"notes": ["By Löwdin's projections, Sn's valence shell holds 1.42 s and 2.97 p electrons, of which the p orbital along the axis of Vzz holds 1.14 electrons, and the two across it 0.91 each on average. These counts move charge from anions to cations, so they compare only between sites with like neighbours, and to about 0.03 electron. In our tests such counts followed large changes of a gradient, but not always those of about 10%. In a few test crystals an s electron was worth about +3.6 mm/s of shift, and a p electron −0.4."]}, "run_times": {"this_property": ["r²SCAN single point with electric field gradients, 2 runs (4 atoms): 14 s (3,380 k-points) and 29 s (8,228 k-points) on 16 vCPUs (AMD EPYC).", "r²SCAN single point (4 atoms, 1,782 k-points): 34 s on 4 vCPUs (AMD EPYC).", "Together these used 14 vCPU-minutes."]}}